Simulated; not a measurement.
{"formula": "Fr2NaYCl6", "space_group": "Fm-3m", "property": "relaxed structure and formation energy", "method": {"name": "r²SCAN+rVV10", "program": "dft", "known_error": "On compounds with a large volume per atom in our tests, it missed measured formation enthalpies by 0.06 eV per atom and volumes by 1.7% on average."}, "notes": ["A learned potential took the relaxation's first steps, and DFT finished it. No distortion of lower symmetry was looked for, except any that an order of spins or orbitals brings, so the crystal may be unstable against one.", "The values with spin–orbit coupling rest on a further run, with no atom moved. All the others leave it out.", "The hull is built from a list of measured and predicted phases of these elements, in the same method. Most of those were relaxed by a learned potential and then loosely by DFT, which in a few left the potential's cell as it was.", "Our list of phases has no other structure of this formula, so none was compared.", "Nearly all the compounds of Fr from which the hull is built are copies of like elements' compounds, so a missing competing phase is likelier than usual.", "Francium has no stable isotope, so this crystal is radioactive.", "The gap of a halide in r²SCAN+rVV10 is typically 25 to 35% too narrow, by our tests."], "structure": {"cell": {"a": 10.702}, "sites": [["Fr", "8c", 0.25, 0.25, 0.25], ["Na", "4a", 0, 0, 0], ["Y", "4b", 0.5, 0.5, 0.5], ["Cl", "24e", 0.2548, 0, 0]], "relaxed_in": "r²SCAN+rVV10", "before_relaxation": {"source": "a guess, made by putting other elements into another crystal's structure, with its cell estimated from like compounds, by learned potentials and a fit to DFT's volumes", "space_group": "Fm-3m", "cell": {"a": 10.865}, "sites": [["Fr", "8c", 0.25, 0.25, 0.25], ["Na", "4a", 0, 0, 0], ["Y", "4b", 0.5, 0.5, 0.5], ["Cl", "24e", 0.255, 0, 0]]}}, "values": {"formation_energy_eV_per_atom": -2.522, "energy_above_hull_meV_per_atom": 0, "band_gap_eV": 5.61, "gap_is_direct": true, "least_direct_gap_eV": 5.61, "density_g_per_cm3": 4.18, "volume_Å3_per_atom": 30.65, "magnetic_order": "none", "formation_energy_with_spin_orbit_eV_per_atom": -2.522, "band_gap_with_spin_orbit_eV": 5.57, "least_direct_gap_with_spin_orbit_eV": 5.57, "dimensions_of_bonding": 3, "is_polar": false, "nearest_neighbours_Å": {"Y–Cl": 2.62, "Na–Cl": 2.73, "Fr–Cl": 3.78}, "neighbours": {"Fr": "12 Cl at 3.78 Å [FrCl₁₂ cuboctahedron]", "Na": "6 Cl at 2.73 Å [NaCl₆ octahedron]", "Y": "6 Cl at 2.62 Å [YCl₆ octahedron]", "Cl": "1 Y at 2.62 Å, 1 Na at 2.73 Å and 4 Fr at 3.78 Å"}, "lowest_mixture_of_other_formulas": [{"formula": "Fr2YCl5", "space_group": "Pnma", "share_of_atoms": 0.8, "formation_energy_eV_per_atom": -2.573, "structure_is_by_analogy": true}, {"formula": "NaCl", "space_group": "Fm-3m", "share_of_atoms": 0.2, "formation_energy_eV_per_atom": -2.147, "structure_is_from": "the Materials Project"}], "energy_above_that_mixture_meV_per_atom": -34}, "notes_on_the_results": {"notes": ["Through its 6 Cl, Na shares corners with 6 Y. Through its 6 Cl, Y shares corners with 6 Na. That count leaves out Fr.", "The formation energy is relative to bcc Fr (a calculated form, as the solid has never been made), bcc Na, hcp Y (ferromagnetic in r²SCAN+rVV10, unlike the real metal; the moments lower that metal by about 40 meV per Y atom) and Cl₂ molecules.", "The relaxed crystal is itself among the listed phases, one built by analogy with a form of Cs₂NaYCl₆.", "No moments survive from a start with parallel spins.", "The band gap is direct, at Γ."]}, "run_times": {"relaxation_and_ground_state": ["The learned potential PET-MAD, first guess at the structure, which DFT may not use (10 atoms): 12 s on 4 vCPUs (AMD EPYC).", "r²SCAN+rVV10 single point, 3 runs (10 atoms): from 23 s (3×3×3 k-mesh) to 30 s (3×3×3 k-mesh, spin-polarised) on 4 vCPUs (Intel Xeon), summing to 78 s.", "r²SCAN+rVV10 relaxation (10 atoms, 3×3×3 k-mesh, 5 steps): 73 s on 4 vCPUs (Intel Xeon).", "r²SCAN+rVV10 single point with band energies, 2 runs (10 atoms, 3×3×3 k-mesh): 18 s (bands at 2 k-points) and 24 s (bands at 20 k-points) on 4 vCPUs (Intel Xeon).", "r²SCAN+rVV10+SOC single point with band energies (10 atoms, 3×3×3 k-mesh, bands at 6 k-points): 47 s on 16 vCPUs (Intel Xeon).", "Together these used 26 vCPU-minutes."]}}